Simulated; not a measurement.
{"conductor": "MoSi2 (C11b)", "space_group": "I4/mmm (139)", "shape": "a free-standing (001) film with both faces ending in Si that, as cut, lies 1.29 Å above the next layer, of Mo", "atoms_in_the_bare_cut's_repeat": "MoSi2", "nominal_thickness_nm_at_r²SCAN's_lattice": 0.39, "series": ["The (001) films of MoSi2 (C11b) with both faces ending in Si that, as cut, lies 1.29 Å above the next layer, of Mo"], "about": "The ballistic conductance counts the channels that are open along the current, with the atoms at rest. It's the most that this perfect periodic structure could pass, with ideal contacts, and isn't a resistivity: a real line conducts far less once it's longer than a mean free path, and roughness can scatter its surface's states most.", "method": "Plane-wave PAW DFT in VASP, in r²SCAN, PBEsol, RPBE and PBEsol+SOC, at 450 eV, with the datasets Si and Mo_pv, about 15 Å of vacuum and no dipole correction. The structure is r²SCAN's, and in PBEsol and RPBE it's scaled evenly to that method's own bulk volume, without being relaxed again. PBEsol+SOC adds spin–orbit coupling to PBEsol's converged potential from a run with no spin, without further self-consistency. The self-consistent run, which gives the work function, has a Gaussian smearing of 0.06 eV, and k-points that span 60 Å or more. In its fixed potential we took the bands and their slopes at 1203 k-points in r²SCAN, on a mesh that is 3 times as fine near the Fermi level. Our own script then continued each level linearly across its cell of that mesh, found the chemical potential at 300 K, and averaged the number of open channels over the electrons' energies. The bulk's values are calculated likewise, along the same direction. The nominal thickness is that of a layer that holds the conductor's atoms at the bulk's mean volume for an atom. The excess energy is at 0 K, over as much of the bulk crystal as its atoms make. 1 fΩ m² is 10⁻¹⁵ Ω m², and one quantum is 77.5 µS.", "structure_found_by": "It's a flat cut through the crystal. It keeps r²SCAN's bulk lattice along its plane, in the shortest repeat. PBEsol relaxed all its atoms, both as cut and from a shaken start with no symmetry. The shaken one ended no lower, to within 4 meV, so r²SCAN then relaxed the other. Longer repeats and other packings weren't searched, so it needn't be the lowest form, and a real film might reconstruct or break up. r²SCAN's relaxation has 0.1 eV of smearing, and k-points that span 40 Å or more. With those it also tried a start with parallel moments. The cell is 0.024 eV lower with moments, so it was relaxed again with them, and the other methods start from those. Each method's final run also started from larger moments, whose state is taken, with no further relaxation, if it's over 3 meV lower. Another magnetic order may be lower still.", "tests": "Our sums gave free electrons' exact conductance within 1% in one, two and three dimensions, but they can miscount at a node or a small gap, usually upwards, unless the mesh there is very fine. Several metals' bulk conductances are within about 1% of those that a second code, our DFT code, gave by another method, and CoSi's and CuAl2's within 3%. A finer mesh moved most tested bulks' by at most about 1%. In seven films, of Cu, Ru, Mo, NiAl, MoP, CoSi and NbAs, a cutoff of 600 eV, 5 Å more vacuum, denser k-points or a finer mesh for the bands moved r²SCAN's conductance by at most 1.1%, its excess energy by 0.4% and its work function by 0.03 eV (0.7%). ", "lab_check": "The conductance hasn't been checked against measurements. The work functions missed our check, on 24 clean faces of ten elements, in films of 1.5 nm or more, against Derry, Kern and Worth's recommended values (as arXiv:1902.07811 quotes them). On average r²SCAN's were 0.28 eV (5.9%) off, PBEsol's 0.20 eV (4.2%) and RPBE's 0.41 eV (8.7%), mostly too low, where our mark was 5%. Their changes between faces were 38 to 43% off, against a mark of 35%, though about 89% had the right sign.", "doubts": ["Some of these results are doubtful; see the notes after them."], "results": {"r²SCAN": {"ballistic_conductance_along": {"[010]": {"in_quanta_of_2e2_over_h_per_nm_of_width": 5.21, "per_area_of_the_cross_section_per_fOhm_m2": 1.03, "the_bulk's_per_fOhm_m2": 0.108, "over_the_bulk's": 9.54, "quanta_with_the_chemical_potential_shifted_by_eV": {"-0.2": 7.04, "-0.1": 5.89, "+0.1": 4.94, "+0.2": 5.15}, "percent_in_the_up_spin": 33, "conductivity_over_the_bulk's_if_all_states_had_one_lifetime": 9.65}, "[110]": {"in_quanta_of_2e2_over_h_per_nm_of_width": 5.21, "per_area_of_the_cross_section_per_fOhm_m2": 1.03, "the_bulk's_per_fOhm_m2": 0.113, "over_the_bulk's": 9.18, "quanta_with_the_chemical_potential_shifted_by_eV": {"-0.2": 6.76, "-0.1": 5.88, "+0.1": 4.89, "+0.2": 5.06}, "percent_in_the_up_spin": 38, "conductivity_over_the_bulk's_if_all_states_had_one_lifetime": 9.65}}, "density_of_states_at_the_chemical_potential_per_eV_and_atom_of_the_conductor": 0.599, "the_bulk's_density_of_states": 0.0679, "work_function_eV": 4.53, "excess_energy_eV_per_atom": 1.042, "excess_energy_per_nominal_surface_J_m2": 2.44, "moments_in_the_atoms'_spheres_muB": {"least": 0.08, "most": 0.62, "sum": 0.78}}, "PBEsol": {"lengths_scaled_by": 0.9975, "ballistic_conductance_along": {"[010]": {"in_quanta_of_2e2_over_h_per_nm_of_width": 8.39, "per_area_of_the_cross_section_per_fOhm_m2": 1.67, "the_bulk's_per_fOhm_m2": 0.118, "over_the_bulk's": 14.2, "quanta_with_the_chemical_potential_shifted_by_eV": {"-0.2": 7.21, "-0.1": 7.66, "+0.1": 8.21, "+0.2": 6.77}, "conductivity_over_the_bulk's_if_all_states_had_one_lifetime": 11.3}, "[110]": {"in_quanta_of_2e2_over_h_per_nm_of_width": 7.76, "per_area_of_the_cross_section_per_fOhm_m2": 1.54, "the_bulk's_per_fOhm_m2": 0.122, "over_the_bulk's": 12.7, "quanta_with_the_chemical_potential_shifted_by_eV": {"-0.2": 6.8, "-0.1": 7.17, "+0.1": 7.76, "+0.2": 6.75}, "conductivity_over_the_bulk's_if_all_states_had_one_lifetime": 11.3}}, "density_of_states_at_the_chemical_potential_per_eV_and_atom_of_the_conductor": 1.34, "the_bulk's_density_of_states": 0.0801, "work_function_eV": 4.44, "excess_energy_eV_per_atom": 1.101, "excess_energy_per_nominal_surface_J_m2": 2.59, "moments_in_the_atoms'_spheres_muB": "none"}, "RPBE": {"lengths_scaled_by": 1.0085, "ballistic_conductance_along": {"[010]": {"in_quanta_of_2e2_over_h_per_nm_of_width": 8.06, "per_area_of_the_cross_section_per_fOhm_m2": 1.58, "the_bulk's_per_fOhm_m2": 0.112, "over_the_bulk's": 14.2, "quanta_with_the_chemical_potential_shifted_by_eV": {"-0.2": 7.36, "-0.1": 7.88, "+0.1": 7.99, "+0.2": 6.52}, "percent_in_the_up_spin": 51, "conductivity_over_the_bulk's_if_all_states_had_one_lifetime": 11.9}, "[110]": {"in_quanta_of_2e2_over_h_per_nm_of_width": 7.47, "per_area_of_the_cross_section_per_fOhm_m2": 1.47, "the_bulk's_per_fOhm_m2": 0.116, "over_the_bulk's": 12.7, "quanta_with_the_chemical_potential_shifted_by_eV": {"-0.2": 6.83, "-0.1": 7.26, "+0.1": 7.53, "+0.2": 6.48}, "percent_in_the_up_spin": 51, "conductivity_over_the_bulk's_if_all_states_had_one_lifetime": 11.9}}, "density_of_states_at_the_chemical_potential_per_eV_and_atom_of_the_conductor": 1.21, "the_bulk's_density_of_states": 0.0802, "work_function_eV": 4.38, "excess_energy_eV_per_atom": 0.932, "excess_energy_per_nominal_surface_J_m2": 2.15, "moments_in_the_atoms'_spheres_muB": {"least": 0.03, "most": 0.13, "sum": 0.19}}, "PBEsol+SOC": {"lengths_scaled_by": 0.9975, "ballistic_conductance_along": {"[010]": {"in_quanta_of_2e2_over_h_per_nm_of_width": 7.98, "per_area_of_the_cross_section_per_fOhm_m2": 1.59, "the_bulk's_per_fOhm_m2": 0.117, "over_the_bulk's": 13.6, "quanta_with_the_chemical_potential_shifted_by_eV": {"-0.2": 7.02, "-0.1": 6.95, "+0.1": 7.62, "+0.2": 6.1}, "conductivity_over_the_bulk's_if_all_states_had_one_lifetime": 10.0}, "[110]": {"in_quanta_of_2e2_over_h_per_nm_of_width": 7.32, "per_area_of_the_cross_section_per_fOhm_m2": 1.45, "the_bulk's_per_fOhm_m2": 0.121, "over_the_bulk's": 12.0, "quanta_with_the_chemical_potential_shifted_by_eV": {"-0.2": 6.47, "-0.1": 6.32, "+0.1": 7.18, "+0.2": 6.07}, "conductivity_over_the_bulk's_if_all_states_had_one_lifetime": 10.0}}, "density_of_states_at_the_chemical_potential_per_eV_and_atom_of_the_conductor": 1.42, "the_bulk's_density_of_states": 0.08}}, "agreement_on_the_conductance_per_area": {"[010]": {"range_across_methods_as_percent_of_their_mean": 43, "it_is": "above the bulk's in every method"}, "[110]": {"range_across_methods_as_percent_of_their_mean": 37, "it_is": "above the bulk's in every method"}}, "inside_the_film": {"about": "In r²SCAN. The shares of the conductance along [010] weigh each state by its projections on the atoms' spheres, which favour d orbitals.", "layers": 3, "spacings_of_the_top_layers_in_the_bulk_and_here_A": [[1.288, 1.222], [1.288, 1.222]], "percent_of_the_conductance_by_layer_from_the_top": [["Si", 14.1], ["Mo", 71.8], ["Si", 14.1]]}, "structure_in_r²SCAN": {"repeat_A": [[3.2033, 0.0, 0.0], [0.0, 3.2033, 0.0]], "currents'_directions": {"[010]": [1.0, 0.0, 0.0], "[110]": [0.707, -0.707, 0.0]}, "atoms_A": [["Si", 0.0, 0.0, 7.578], ["Mo", 1.602, 1.602, 8.8], ["Si", 0.0, 0.0, 10.022]], "their_moments_muB": [0.08, 0.6, 0.08]}, "notes_on_the_results": {"doubts": ["The density hadn't fully settled in the relaxation's last step, so the structure and the moments that are listed with it are less sure.", "It has moments in r²SCAN, unlike the bulk in these runs. r²SCAN tends to overestimate a metal's moments, so they may be too large or spurious.", "The methods differ by over half on the largest moment, which is part of their spread.", "PBEsol's state has some spin, which PBEsol+SOC leaves out, so their difference needn't have the size, or even the sign, of spin–orbit coupling's own effect."]}, "run_times": ["r²SCAN relaxation of a bulk crystal, in VASP, 2 runs (3 atoms): 66 to 120 s each on 16 vCPUs (AMD EPYC).", "r²SCAN bands of a bulk crystal, in VASP (3 atoms): 1,870 s on 32 vCPUs (AMD EPYC).", "PBEsol relaxation of a bulk crystal, in VASP, 2 runs (3 atoms): 22 to 82 s each on 16 vCPUs (AMD EPYC).", "PBEsol bands of a bulk crystal, in VASP (3 atoms): 636 s on 32 vCPUs (AMD EPYC).", "RPBE relaxation of a bulk crystal, in VASP, 2 runs (3 atoms): 21 to 88 s each on 16 vCPUs (AMD EPYC).", "RPBE bands of a bulk crystal, in VASP (3 atoms): 575 s on 32 vCPUs (AMD EPYC).", "PBEsol bands with spin–orbit coupling of a bulk crystal, in VASP (3 atoms): 6,465 s on 32 vCPUs (AMD EPYC).", "PBEsol relaxation of a film, in VASP, 2 runs (3 atoms): 18 to 63 s each on 16 vCPUs (AMD EPYC, Intel Xeon).", "r²SCAN relaxation of a film, in VASP, 2 runs (3 atoms): 59 to 292 s each on 16 vCPUs (AMD EPYC).", "r²SCAN single point of a film, in VASP, 2 runs (3 atoms): 52 to 76 s each on 16 vCPUs (AMD EPYC, Intel Xeon).", "r²SCAN bands of a film, in VASP (3 atoms): 2,073 s on 16 vCPUs (Intel Xeon).", "r²SCAN single point of a bulk crystal, in VASP (3 atoms): 104 s on 16 vCPUs (Intel Xeon).", "PBEsol bands of a film, in VASP (3 atoms): 1,065 s on 16 vCPUs (AMD EPYC).", "PBEsol single point of a film, in VASP (3 atoms): 67 s on 16 vCPUs (AMD EPYC).", "PBEsol single point of a bulk crystal, in VASP (3 atoms): 59 s on 16 vCPUs (Intel Xeon).", "RPBE bands of a film, in VASP (3 atoms): 741 s on 16 vCPUs (AMD EPYC).", "RPBE single point of a film, in VASP (3 atoms): 133 s on 16 vCPUs (AMD EPYC).", "RPBE single point of a bulk crystal, in VASP (3 atoms): 60 s on 16 vCPUs (Intel Xeon).", "PBEsol bands with spin–orbit coupling of a film, in VASP (3 atoms): 3,169 s on 16 vCPUs (Intel Xeon)."]}